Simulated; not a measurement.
{"formula": "BiI3", "space_group": "R-3", "property": "refractive index and optical absorption", "method": {"name": "r²SCAN+rVV10 by independent particles, moved to HSE06's gap, without excitons, local fields, phonons or spin–orbit coupling", "program": "dft", "known_error": "In our test on PbTe, whose gap spin–orbit coupling nearly closes, this method falsely made it a solar cell of 28% efficiency."}, "notes": ["Local fields would lower the index and the absorption most for light polarised perpendicular to its layers. In our tests on four layered semiconductors, that index less the one within the layers was 0.2 to 0.6 too high, so a large birefringence may be half the real one, and a small one many times too small or of the wrong sign. If p, d or f levels of Bi and I form a band edge, spin–orbit coupling mixes them, which can brighten a weak or forbidden transition, though not one that parity forbids.", "The onsets share the error of HSE06's gap. In our tests on 56 compounds of Tl, Pb or Bi, HSE06 without spin–orbit coupling missed the measured gap by 0.5 eV on average, and was usually too wide.", "Coordinates of k are in the reciprocal axes of the conventional cell.", "The remaining notes are on the crystal's structure and ground state.", "Without spin–orbit coupling, the gap in r²SCAN+rVV10 of a compound of Pb, Bi or Po can be far wider than the real one, as it is in PbTe and Bi₂Te₃.", "With spin–orbit coupling a gap in r²SCAN+rVV10 is usually too narrow, so it needn't be nearer the real one than the gap without."], "caution": "Some of these results are doubtful; see the notes after them.", "values": {"refractive_index_at_long_wavelengths": 2.63, "electronic_permittivity": 6.9, "refractive_index_at_589_nm": 2.94, "refractive_index_at_589_nm_by_polarisation": {"across c": 2.97, "along c": 2.88}, "birefringence_at_long_wavelengths": 0.045, "birefringence_at_589_nm": 0.087, "abbe_number": 6.1, "onset_of_direct_absorption_at_1_per_μm_eV": 3.11, "onset_above_band_gap_eV": 0.03, "onset_of_direct_absorption_at_10_per_μm_eV": 3.2, "direct_absorption_at_589_nm_per_μm": 0, "efficiency_of_an_ideal_solar_cell_0.5_μm_thick_by_direct_absorption_percent": 3.4}, "measured": ["The measured optical gap is 2.06 eV, the lowest bright exciton, at 50 K, by optical reflectance, on a single crystal, taken here to be of the form with space group R-3 (Gosetti et al., arXiv:2311.11964, 2023).", "Another published value of the optical gap is 1.71 eV, an indirect absorption edge, at an unstated temperature, from a Tauc plot, on a film, taken here to be of the form with space group R-3 (Coutinho et al., Scientific Reports, 2019).", "A measured optical gap includes the effect of vibrations, which usually narrow it, by as much as 1 eV in the widest gaps. The exciton's binding lowers it too, and only some calculations include that. It can lie above a calculated one where the gap is indirect or forbidden, or where it is read from a Tauc plot, which depends on the kind of transition that is assumed.", "Measured: electronic permittivity 6.4 (along c).", "Measured: electronic permittivity 7.1 (in the basal plane).", "Measured: refractive index 3.13 (single crystal, at 1000 nm).", "Measured: refractive index 2.48 (single crystal, in the basal plane).", "Measured: refractive index 2.26 (single crystal, along c).", "Measured: size of the birefringence 0.22 (single crystal, at 1200 nm, 295 K, uniaxial negative)."], "structure": {"cell": {"a": 7.55, "c": 20.871}, "sites": [["Bi", "6c", 0, 0, 0.1666], ["I", "18f", 0.0033, 0.3353, 0.9198]], "relaxed_in": "r²SCAN+rVV10", "starting_structure": "a measured one from the Crystallography Open Database"}, "ground_state": {"method": "r²SCAN+rVV10", "program": "dft", "energy_above_hull_meV_per_atom": 0, "magnetic_order": "none"}, "notes_on_the_results": {"notes": ["Spin–orbit coupling takes much of HSE06's gap, so this spectrum, which lacks it, may be far from the real one.", "Every transition is moved up by 0.36 eV, which makes the least direct gap 3.09 eV, as in HSE06. That is also its band gap, to within 0.02 eV.", "The transition across r²SCAN+rVV10's least direct gap, at a point near k = (0, 0, 1), is weak: its Kane energy 2|p|²/m is 0.91 eV, as a mean over polarisations (0.00 across c and 2.7 along c). The first transition at that point whose mean Kane energy is 1 eV or more lies 0.28 eV higher.", "The polarisations' onsets lie close together: their spread, from where one reaches 1 per μm to where all do, is 0.04 eV.", "Up to 10 eV, the mean ε₂, smoothed, has peaks of 15 at 3.5 eV, 17 at 4.3 eV and 5.3 at 9.1 eV.", "Sunlight (AM1.5G) offers 1.4 mA/cm² above the band gap of 3.08 eV, of which a film 500 nm thick on a mirror, with no reflection at its front, absorbs 1.3. With only the radiative loss of a perfect absorber with that gap, a film's efficiency would be 3.4%.", "Spin–orbit coupling, which is left out, narrows the least direct gap by 1.21 eV, and may move the onsets by as much. The absorption at 589 nm could then be much stronger. The Abbe number would be lower, with the edge so near to blue light. A solar cell's efficiency could be far from this one."]}, "run_times": {"this_property": ["HSE06 single point with band energies (8 atoms, 3×3×3 k-mesh, bands at 6 k-points): 26 s on 16 vCPUs (AMD EPYC).", "r²SCAN+rVV10 single point with independent-particle optics, 2 runs (8 atoms, 4×4×4 k-mesh): 30 s (1 k-point for the optics, 23 empty bands) and 10 min (57 empty bands) on 4 vCPUs (AMD EPYC).", "Together these used 50 vCPU-minutes."]}}